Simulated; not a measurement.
{"formula": "Zr3Pt", "space_group": "Cmcm", "property": "orbital make-up of the electronic states", "method": {"name": "r²SCAN, with Löwdin's projections of the states", "program": "our DFT code", "known_error": "In our tests on 61 crystals, our DFT code and VASP agreed within 0.05 eV on a centre and 1 point on a share nine times in ten, but another choice of orbitals often changes a share by 10 to 60% of itself, and typically moves a centre by 0.1 eV, or by 0.3 for an early metal's d and 0.7 for a metal's p."}, "notes": ["Our DFT code projects the states on free atoms' orbitals, made orthogonal by Löwdin's method, and our own script averages over energy, so counts and shares are approximate.", "A shell's centre is the mean energy of the middle 80% of its filled states, over all its element's atoms, and its marks are the means around their 10% and 90% points. Its count includes its share of the bonds, so a formally empty shell has one too.", "Energies are from the Fermi level, and states are counted down to −12 eV, or −17 for Zr 4d. A shell may have gaps between its marks, so its centre is a mean and needn't be a level. Weight in a distant band can pull a mark far out, and the centre too.", "Densities of states are of both spins, and are converged to about 5%, except beside narrow peaks and in dips. Those at the Fermi level are averaged over about 0.1 eV, so beside a steep edge they take in its tail.", "The rest of the states lies in shells that aren't named, such as most elements' outer s, or in no orbital, as between the atoms. Most metals' empty p shells aren't projected on, so their neighbours' counts and shares take in part of that weight.", "These states are calculated without spin–orbit coupling, which would split Pt 5d."], "caution": "The crystal's structure or ground state is in some doubt; see the notes after the results.", "values": {"filled_shells": {"Zr 4d": {"electrons_per_atom": 3.1, "centre_eV": -1.68, "lower_mark_eV": -4.6, "upper_mark_eV": -0.3}, "Pt 5d": {"electrons_per_atom": 8.8, "centre_eV": -4.34, "lower_mark_eV": -4.9, "upper_mark_eV": -2.9}}, "states_at_the_fermi_level_per_eV_per_atom": 0.99, "mean_states_per_eV_per_atom_in_ranges_from_the_fermi_level": {"−1.5 to 0 eV": 1.06, "−0.3 to 0 eV": 0.86, "0 to 0.3 eV": 1.09, "0 to 1.5 eV": 0.95}, "shares_at_the_fermi_level_percent": {"Zr 4d": 75, "Pt 5d": 5, "the rest": 19}, "states_at_the_fermi_level_per_eV_per_atom_of_its_element": {"Zr 4d": 0.99, "Pt 5d": 0.21}}, "structure": {"cell": {"a": 3.336, "b": 10.803, "c": 9.472}, "sites": [["Zr", "4c", 0, 0.0758, 0.25], ["Zr", "8f", 0, 0.3686, 0.0445], ["Pt", "4c", 0, 0.7793, 0.25]], "relaxed_in": "r²SCAN", "starting_structure": "a calculated one from the Alexandria database"}, "ground_state": {"method": "r²SCAN", "program": "our DFT code", "energy_above_hull_meV_per_atom": 21, "magnetic_order": "none"}, "notes_on_the_results": {"notes": ["Within 1.5 eV of the Fermi level the density of states, per eV and atom and averaged over about 0.1 eV, is highest (1.50) at −0.80 eV. It stays above half of that from −1.13 to +0.53 eV. Within 1.5 eV of the Fermi level it is lowest (0.64) at +0.70 eV.", "The remaining notes are on the crystal's structure and ground state.", "The crystal lies 21 meV per atom above another structure of this formula, one from our own calculations in space group I-42m."]}, "run_times": {"this_property": ["Our DFT code, r²SCAN single point with density of states (8 atoms, 484 k-points, 3,087-point k-mesh for the density of states): 26 s on 16 vCPUs (AMD EPYC)."]}}